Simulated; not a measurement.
{"series": "Films of Mg (space group Im-3m) with diffuse faces", "what_changes": "the face and the current's direction", "about": "These values are gathered from the members' own records, and the series may have further members that aren't given here. A pair of members is compared in the methods that have both. The methods disagree on it if two put it in opposite orders, each by more than any stated margin, and it's otherwise too close to tell if one is within that margin. Signs are counted likewise. A percentage is null where the mean size is within the margin. Agreement between methods doesn't show that they're right.", "quantities": [{"quantity": "the resistivity at 10 nm and 295 K, in µΩ cm", "methods_and_checks": ["Plane-wave PAW DFT, on perfect crystals, each at its functional's own 0 K lattice. Each film or square line is a flawless single crystal at 295 K, with the bulk's bands, and with walls that are assumed to scatter every electron diffusely. Grain boundaries, liners, surface states and confinement are left out, so the narrowest widths only show that model's limit. It's solved in the relaxation-time approximation, in which each state takes the transport time of the nearest patch of the Fermi surface in the bulk's full Boltzmann solution for scattering by phonons. A mean is over 192 evenly spread orientations, as for long grains in series. This model passed its lab check on elemental metals' films. With diffuse faces the main method differed from 16 measured rises in resistivity of thin single-crystal films, of 6 elemental metals and nearly all from one laboratory, by 39% on average (12 too low), where our limit for passing is 50%, and gave about half of the one magnet's. It differed from 12 less certain values by a factor of 1.5 on average. An earlier study of this model missed a stricter limit on more films. Lines are unchecked. No compound has a firm check. The indices count a conventional cell whose a, b and c are 3.56, 3.56 and 3.56 Å. In r²SCAN, PBEsol and RPBE the program warned that its phonons hadn't converged with their meshes. Its lattice has imaginary harmonic phonons at 295 K in PBEsol and RPBE, of up to 4.3i meV. Whether the real crystal keeps this structure wasn't calculated."], "members": [{"member": "(001), with the current along [100]", "r²SCAN": 10.3}, {"member": "(001), with the current at right angles to [100]", "r²SCAN": 10.3}, {"member": "(110), with the current along [1-11]", "r²SCAN": 10.1}, {"member": "(110), with the current at right angles to [1-11]", "r²SCAN": 10.2}, {"member": "(111), with the current along [10-1]", "r²SCAN": 10.4}, {"member": "(111), with the current at right angles to [10-1]", "r²SCAN": 10.4}]}]}